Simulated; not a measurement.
{"formula": "Ba2CdPoO6", "space_group": "Fm-3m", "property": "electric field gradients and quadrupole couplings", "method": {"name": "r²SCAN", "program": "dft", "known_error": "In our tests on 74 crystals, 83 quadrupole couplings of various elements lay typically 10% from the measured ones, and within 25% four times in five, though small ones can be far off."}, "notes": ["The gradients are for atoms at rest. Vzz is the tensor's principal value of largest size. A coupling is the size of eQVzz/h, for the isotope's tabulated quadrupole moment Q (Stone, IAEA, INDC(NDS)-0833, 2021).", "Spin–orbit coupling is left out, which can move the gradients at and beside Po. In our tests it moved some heavy elements' by next to nothing, and Bi's in Bi₂Se₃ by over half.", "The remaining notes are on the crystal's structure and ground state.", "Nearly all the compounds of Po from which the hull is built are copies of like elements' compounds, so a missing competing phase is likelier than usual.", "Without spin–orbit coupling, the gap in r²SCAN of a compound of Pb, Bi or Po can be far wider than the real one, as it is in PbTe and Bi₂Te₃."], "structure": {"cell": {"a": 8.54}, "sites": [["Ba", "8c", 0.25, 0.25, 0.25], ["Cd", "4a", 0, 0, 0], ["Po", "4b", 0.5, 0.5, 0.5], ["O", "24e", 0.2614, 0, 0]], "relaxed_in": "r²SCAN", "starting_structure": "a guess, made by putting other elements into another crystal's structure, with its cell estimated from like compounds, by learned potentials and a fit to DFT's volumes"}, "values": {"sites": {"Ba": {"Vzz_1e21_V_per_m2": 0.0}, "Cd": {"Vzz_1e21_V_per_m2": 0.0}, "Po": {"Vzz_1e21_V_per_m2": 0.0}, "O": {"Vzz_1e21_V_per_m2": 12.6, "asymmetry": 0.0, "Vzz_axis": "along ⟨100⟩ (along its bonds to Cd and Po)", "isotope": "17O", "quadrupole_coupling_size_MHz": 7.8, "highest_NQR_line_MHz": 2.34}}}, "ground_state": {"method": "r²SCAN", "program": "dft", "energy_above_hull_meV_per_atom": 0, "magnetic_order": "none"}, "notes_on_the_results": {"notes": ["Among the atoms of O, Vzz lies along 3 different directions.", "By Löwdin's projections, O's p orbital along the axis of Vzz holds 1.49 electrons, and the two across it 1.79 each on average. These counts move charge from anions to cations, so they compare only between sites with like neighbours, and to about 0.03 electron. In our tests such counts followed large changes of a gradient, but not always those of about 10%."]}, "run_times": {"this_property": ["r²SCAN single point with electric field gradients (10 atoms, 6×6×6 k-mesh): 10 s on 4 vCPUs (Intel Xeon).", "r²SCAN single point (10 atoms, 6×6×6 k-mesh): 11 s on 4 vCPUs (Intel Xeon).", "Together these used 84 vCPU-seconds."]}}